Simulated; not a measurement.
{"formula": "Zr2RuPdSb2", "space_group": "I-42d", "property": "electronic permittivity and Born charges", "method": {"name": "HSE06 perturbation theory, with the ions held, on the structure from r²SCAN", "program": "dft", "known_error": "In our tests of HSE06 on 19 crystals without moments, the electronic permittivity was typically 2% from the measured one, and at worst 35% too low."}, "notes": ["The indices and the reflectance, at normal incidence, hold well below the gap and above the vibrations, and the polarisability is by Clausius and Mossotti's relation. A single permittivity is a mean over directions, and the single index and the reflectance follow from the mean electronic permittivity. The principal indices are listed lowest first, and the birefringence is their spread.", "Tensors have x along a and y in the plane of a and b, and a Born tensor is that of the atom at its site's listed position, with a row for each direction of the field.", "The structure's stability wasn't tested in HSE06.", "The values leave out spin–orbit coupling."], "caution": "Some of these results are doubtful; see the notes after them.", "structure": {"cell": {"a": 6.336, "c": 12.638}, "sites": [["Zr", "8d", 0.2443, 0.25, 0.125], ["Ru", "4a", 0, 0, 0], ["Pd", "4b", 0, 0, 0.5], ["Sb", "8d", 0.7559, 0.25, 0.125]], "relaxed_in": "r²SCAN", "starting_structure": "a calculated one from the Open Quantum Materials Database"}, "values": {"electronic_permittivity": 15.5, "refractive_index": 3.93, "principal_refractive_indices": [3.923, 3.923, 3.949], "birefringence": 0.026, "reflectance_below_the_gap": 0.353, "electronic_polarisability_Å3_per_formula_unit": 25.1, "electronic_permittivity_tensor": [[15.4, 0, 0], [0, 15.4, 0], [0, 0, 15.6]], "born_charges_e": [{"site": "Zr", "mean": 3.28, "tensor": [[3.12, 0, 0], [0, 3.39, 0.55], [0, 0.67, 3.34]]}, {"site": "Ru", "mean": -6.62, "tensor": [[-6.58, 0.2, 0], [-0.2, -6.58, 0], [0, 0, -6.69]]}, {"site": "Pd", "mean": -3.1, "tensor": [[-3.09, -0.01, 0], [0.01, -3.09, 0], [0, 0, -3.12]]}, {"site": "Sb", "mean": 1.57, "tensor": [[1.64, 0, 0], [0, 1.51, 0.14], [0, 0.27, 1.56]]}]}, "ground_state": {"method": "r²SCAN", "program": "dft", "energy_above_hull_meV_per_atom": 0, "magnetic_order": "none"}, "notes_on_the_results": {"notes": ["Those differ slightly, which adds to the error of any difference between the runs, and can by itself fail a check.", "The field's k-mesh was a little too coarse. So HSE06's response is corrected by two thirds of the change that r²SCAN shows from that mesh to a converged one, since HSE06's electronic permittivity changed by about that share in our tests. Uncorrected, the mean electronic permittivity is 14.96.", "Where the gap without exact exchange is narrow or closed, as it is here, HSE06's electronic permittivity can be far off.", "The remaining notes are on the crystal's structure and ground state.", "Without spin–orbit coupling, a narrow gap in r²SCAN of a compound of Sb, Te, Hg or Tl can be too wide as well as too narrow."]}, "run_times": {"this_property": ["HSE06 single point (12 atoms, 32 k-points): 39 s on 16 vCPUs (Intel Xeon).", "HSE06 DFPT permittivity and Born charges with their ground state (12 atoms, 32 k-points): 12 min on 32 vCPUs (Intel Xeon).", "r²SCAN DFPT permittivity and Born charges with their ground state (12 atoms, 32 k-points): 7.0 min on 4 vCPUs (Intel Xeon).", "r²SCAN DFPT permittivity and Born charges with their ground state (12 atoms, 5×5×5 k-mesh, further k-points of its own for the field's response): 52 s on 16 vCPUs (AMD EPYC).", "Together these used 7.4 vCPU-hours."]}}